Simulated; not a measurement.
{"formula": "RbCr5Te8", "space_group": "C2/m", "property": "magnetic ground state among collinear orders", "method": {"name": "r²SCAN+rVV10", "program": "dft", "known_error": "On metals of V to Ni other than oxides and halides in our tests, it told rightly whether a magnet has a net moment or is an antiferromagnet in 82 of 96, made strong magnets' net moments 14% too large on average, and gave moments to 13 of 22 that have no magnetic order. Its competing phases and elements may have used one too. Put on one zero, their energies agreed within 0.13 meV per atom in nine of ten, but about one magnetic run in fifty ended in another state."}, "notes": ["The moments are spins alone, and a site's is that within a sphere whose radius is about 0.4 of its atom's shortest bond.", "A label such as Cr1 counts that element's sites, in the structure's order.", "The values with spin–orbit coupling rest on a further run, with no atom moved and the spins started along c. All the others leave it out.", "The polarisation is averaged over about 0.1 eV.", "Moments that are too large can reverse the polarisation's sign, as they do in iron.", "In our tests, without rVV10, r²SCAN made most magnetic metals' net moments too large, a few by over half. A weak moment can be several times too large, and even a large one may not be real.", "r²SCAN's large moments on Cr made several metals' volumes over 5% too large in our tests."], "caution": "Some of these results are doubtful; see the notes after them.", "values": {"magnetic_order": "ferromagnetic", "kind_of_order_is_decided_in_this_method": true, "net_moment_μB_per_formula_unit": 15.0, "magnetisation_T": 0.46, "site_moments_μB": {"Cr1": 3.18, "Cr2": 3.19, "Cr3": 3.2, "Te1": -0.17, "Te2": -0.16, "Te3": -0.21, "Te4": -0.18}, "spin_polarisation_at_fermi_level_percent": 98, "with_spin_orbit": {"sizes_of_spin_moments_μB": {"Cr": 3.21, "Te": 0.17}, "net_spin_moment_μB_per_formula_unit": 15.18}, "without_it_on_the_same_k_points": {"sizes_of_spin_moments_μB": {"Cr": 3.19, "Te": 0.18}, "net_spin_moment_μB_per_formula_unit": 15.01}, "list_of_orders": [{"order": "parallel spins", "energy_meV_per_magnetic_atom": 0}, {"order": "spins opposed in none of the Cr2–Cr3 pairs at 3.27 Å, none of the Cr1–Cr2 pairs at 3.85 Å, none of the Cr3–Cr3 pairs at 3.87 Å, all of the Cr2–Cr2 pairs at 4.16 Å, none of the Cr1–Cr3 pairs at 4.99 Å and none of the Cr2–Cr3 pairs at 5.16 Å", "energy_meV_per_magnetic_atom": 14.2}, {"order": "spins opposed in all of the Cr2–Cr3 pairs at 3.27 Å, none of the Cr1–Cr2 pairs at 3.85 Å, none of the Cr3–Cr3 pairs at 3.87 Å, all of the Cr2–Cr2 pairs at 4.16 Å, all of the Cr1–Cr3 pairs at 4.99 Å and all of the Cr2–Cr3 pairs at 5.16 Å", "energy_meV_per_magnetic_atom": 19.8}]}, "structure": {"cell": {"a": 20.415, "b": 3.988, "c": 9.645, "beta": 104.51}, "sites": [["Rb", "2a", 0, 0, 0], ["Cr", "2d", 0, 0.5, 0.5], ["Cr", "4i", 0.1588, 0, 0.4822], ["Cr", "4i", 0.2042, 0, 0.8319], ["Te", "4i", 0.0735, 0, 0.6587], ["Te", "4i", 0.2612, 0, 0.3427], ["Te", "4i", 0.3302, 0, 0.0077], ["Te", "4i", 0.413, 0, 0.6745]], "relaxed_in": "r²SCAN+rVV10", "starting_structure": "a calculated one from the Materials Project"}, "ground_state": {"method": "r²SCAN+rVV10", "program": "dft", "energy_above_hull_meV_per_atom": 0}, "notes_on_the_results": {"notes": ["By their coarse meshes of k-points, the list's energies can be several meV off.", "This is the lowest state found from 28 collinear starts. The list's distances and energies, per Cr, are from rougher runs with fewer k-points, on the structure relaxed from parallel spins. With the two compared states relaxed and with the full k-points, the best other state lies 13.1 meV per Cr higher. The list leaves out further states, from +23 up.", "The minority spin has a gap of 0.89 eV, with the Fermi level within 0.05 eV of its lower edge."]}}